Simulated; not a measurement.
{"series": "Core levels of the products of the adsorption of Mo(C6H6)2 on Ru(0001)", "what_changes": "how the surface is ended", "about": "These values are gathered from the members' own records, and the series may have further members that aren't given here. A pair of members is compared in the methods that have both. The methods disagree on it if two put it in opposite orders, each by more than any stated margin, and it's otherwise too close to tell if one is within that margin. Signs are counted likewise. A percentage is null where the mean size is within the margin. Agreement between methods doesn't show that they're right.", "quantities": [{"quantity": "Mo 3d5/2 binding energy from the Fermi level, in eV", "methods_and_checks": ["Plane-wave PAW DFT in VASP 6.6.1, as the difference of total energies with and without a core hole, corrected on a surface for the hole's periodic images. Each functional takes the same structure, which r²SCAN+rVV10 in our DFT code relaxed, mostly from a learned potential's proposal. Each element's binding energies are tied to one measured line, so the functionals' agreement on their size shows little, and it's their changes between members that test them. The runs have a frozen core, and on our test molecules r²SCAN's 2p shifts of Al, Si, P and S were on average 6 to 7% larger than all-electron PySCF's, by up to 0.6 eV, and some metals' were off by as large a share or more. A small shift whose initial- and final-state parts nearly cancel can be off by a larger one. A member with unlike atoms of an element gives the sort that its note names. Unless the quantity names an element, that atom can be of another element from one member to the next, as the one that binds comes first. Outside metals each face has its own zero, its vacuum level, so a change of binding energy between faces includes that of their potentials, and spectra wouldn't show it as it stands. Members can differ in their site and coverage, and their own records have the known errors."], "members": [{"member": "bare Ru(0001)", "note": "3d5/2 of Mo in C12H10Mo, bonded to 10 C, and to 2 Ru of the surface; its sort is unchecked against measurements", "r²SCAN": 227.93, "RPBE": 227.96, "PBEsol": 227.97}, {"member": "Ru(0001), with a quarter layer of O in hcp hollows (2×2)", "note": "3d5/2 of Mo in C6H6Mo, bonded to 6 C, and to O and 3 Ru of the surface; its sort is unchecked against measurements", "r²SCAN": 228.01, "RPBE": 228.0, "PBEsol": 228.02}], "agreement": {"margin": 0.1, "all methods": {"on_each_member's_sign": {"agree": 2, "disagree": 0}, "on_each_pair's_order": {"agree": 0, "disagree": 0, "too_close_to_tell": 1}}, "RPBE against r²SCAN": {"on_each_member's_sign": {"agree": 2, "disagree": 0}, "on_each_pair's_order": {"agree": 0, "disagree": 0, "too_close_to_tell": 1}, "mean_difference": 0.01, "mean_absolute_difference_as_percent_of_the_mean_size": 0.0, "mean_absolute_difference_in_changes_between_members_as_percent_of_their_mean_size": null}, "PBEsol against r²SCAN": {"on_each_member's_sign": {"agree": 2, "disagree": 0}, "on_each_pair's_order": {"agree": 0, "disagree": 0, "too_close_to_tell": 1}, "mean_difference": 0.025, "mean_absolute_difference_as_percent_of_the_mean_size": 0.0, "mean_absolute_difference_in_changes_between_members_as_percent_of_their_mean_size": null}}}, {"quantity": "shift from free Mo(C6H6)2's Mo bonded to 12 C, in eV", "methods_and_checks": ["Plane-wave PAW DFT in VASP 6.6.1, as the difference of total energies with and without a core hole, corrected on a surface for the hole's periodic images. Each functional takes the same structure, which r²SCAN+rVV10 in our DFT code relaxed, mostly from a learned potential's proposal. Each element's binding energies are tied to one measured line, so the functionals' agreement on their size shows little, and it's their changes between members that test them. The runs have a frozen core, and on our test molecules r²SCAN's 2p shifts of Al, Si, P and S were on average 6 to 7% larger than all-electron PySCF's, by up to 0.6 eV, and some metals' were off by as large a share or more. A small shift whose initial- and final-state parts nearly cancel can be off by a larger one. A member with unlike atoms of an element gives the sort that its note names. Unless the quantity names an element, that atom can be of another element from one member to the next, as the one that binds comes first. Outside metals each face has its own zero, its vacuum level, so a change of binding energy between faces includes that of their potentials, and spectra wouldn't show it as it stands. Members can differ in their site and coverage, and their own records have the known errors."], "members": [{"member": "bare Ru(0001)", "note": "3d5/2 of Mo in C12H10Mo, bonded to 10 C, and to 2 Ru of the surface; counted from free Mo(C6H6)2's Mo bonded to 12 C; its sort is unchecked against measurements", "r²SCAN": 0.56, "RPBE": 0.37, "PBEsol": 0.58}, {"member": "Ru(0001), with a quarter layer of O in hcp hollows (2×2)", "note": "3d5/2 of Mo in C6H6Mo, bonded to 6 C, and to O and 3 Ru of the surface; counted from free Mo(C6H6)2's Mo bonded to 12 C; its sort is unchecked against measurements", "r²SCAN": 0.8, "RPBE": 0.57, "PBEsol": 0.76}], "agreement": {"margin": 0.1, "all methods": {"on_each_member's_sign": {"agree": 2, "disagree": 0}, "on_each_pair's_order": {"agree": 1, "disagree": 0}}, "RPBE against r²SCAN": {"on_each_member's_sign": {"agree": 2, "disagree": 0}, "on_each_pair's_order": {"agree": 1, "disagree": 0}, "mean_difference": -0.21, "mean_absolute_difference_as_percent_of_the_mean_size": 30.9, "mean_absolute_difference_in_changes_between_members_as_percent_of_their_mean_size": 16.7}, "PBEsol against r²SCAN": {"on_each_member's_sign": {"agree": 2, "disagree": 0}, "on_each_pair's_order": {"agree": 1, "disagree": 0}, "mean_difference": -0.01, "mean_absolute_difference_as_percent_of_the_mean_size": 4.4, "mean_absolute_difference_in_changes_between_members_as_percent_of_their_mean_size": 25.0}}}, {"quantity": "C 1s binding energy from the Fermi level, in eV", "methods_and_checks": ["Plane-wave PAW DFT in VASP 6.6.1, as the difference of total energies with and without a core hole, corrected on a surface for the hole's periodic images. Each functional takes the same structure, which r²SCAN+rVV10 in our DFT code relaxed, mostly from a learned potential's proposal. Each element's binding energies are tied to one measured line, so the functionals' agreement on their size shows little, and it's their changes between members that test them. The runs have a frozen core, and on our test molecules r²SCAN's 2p shifts of Al, Si, P and S were on average 6 to 7% larger than all-electron PySCF's, by up to 0.6 eV, and some metals' were off by as large a share or more. A small shift whose initial- and final-state parts nearly cancel can be off by a larger one. A member with unlike atoms of an element gives the sort that its note names. Unless the quantity names an element, that atom can be of another element from one member to the next, as the one that binds comes first. Outside metals each face has its own zero, its vacuum level, so a change of binding energy between faces includes that of their potentials, and spectra wouldn't show it as it stands. Members can differ in their site and coverage, and their own records have the known errors."], "members": [{"member": "bare Ru(0001)", "note": "1s of C in C12H10Mo, bonded to 2 C and Mo, and to 2 Ru of the surface; its sort is unchecked against measurements", "r²SCAN": 284.06, "RPBE": 284.12, "PBEsol": 284.29}, {"member": "Ru(0001), with a quarter layer of O in hcp hollows (2×2)", "note": "1s of C in C6H6Mo, bonded to H, 2 C and Mo; its sort is unchecked against measurements", "r²SCAN": 284.55, "RPBE": 284.53, "PBEsol": 284.61}], "agreement": {"margin": 0.1, "all methods": {"on_each_member's_sign": {"agree": 2, "disagree": 0}, "on_each_pair's_order": {"agree": 1, "disagree": 0}}, "RPBE against r²SCAN": {"on_each_member's_sign": {"agree": 2, "disagree": 0}, "on_each_pair's_order": {"agree": 1, "disagree": 0}, "mean_difference": 0.02, "mean_absolute_difference_as_percent_of_the_mean_size": 0.0, "mean_absolute_difference_in_changes_between_members_as_percent_of_their_mean_size": 16.3}, "PBEsol against r²SCAN": {"on_each_member's_sign": {"agree": 2, "disagree": 0}, "on_each_pair's_order": {"agree": 1, "disagree": 0}, "mean_difference": 0.145, "mean_absolute_difference_as_percent_of_the_mean_size": 0.1, "mean_absolute_difference_in_changes_between_members_as_percent_of_their_mean_size": 34.7}}}, {"quantity": "shift from free Mo(C6H6)2's C bonded to H, 2 C and Mo, in eV", "methods_and_checks": ["Plane-wave PAW DFT in VASP 6.6.1, as the difference of total energies with and without a core hole, corrected on a surface for the hole's periodic images. Each functional takes the same structure, which r²SCAN+rVV10 in our DFT code relaxed, mostly from a learned potential's proposal. Each element's binding energies are tied to one measured line, so the functionals' agreement on their size shows little, and it's their changes between members that test them. The runs have a frozen core, and on our test molecules r²SCAN's 2p shifts of Al, Si, P and S were on average 6 to 7% larger than all-electron PySCF's, by up to 0.6 eV, and some metals' were off by as large a share or more. A small shift whose initial- and final-state parts nearly cancel can be off by a larger one. A member with unlike atoms of an element gives the sort that its note names. Unless the quantity names an element, that atom can be of another element from one member to the next, as the one that binds comes first. Outside metals each face has its own zero, its vacuum level, so a change of binding energy between faces includes that of their potentials, and spectra wouldn't show it as it stands. Members can differ in their site and coverage, and their own records have the known errors."], "members": [{"member": "bare Ru(0001)", "note": "1s of C in C12H10Mo, bonded to 2 C and Mo, and to 2 Ru of the surface; counted from free Mo(C6H6)2's C bonded to H, 2 C and Mo; its sort is unchecked against measurements", "r²SCAN": -0.84, "RPBE": -0.9, "PBEsol": -0.61}, {"member": "Ru(0001), with a quarter layer of O in hcp hollows (2×2)", "note": "1s of C in C6H6Mo, bonded to H, 2 C and Mo; counted from free Mo(C6H6)2's C bonded to H, 2 C and Mo; its sort is unchecked against measurements", "r²SCAN": -0.18, "RPBE": -0.33, "PBEsol": -0.17}], "agreement": {"margin": 0.1, "all methods": {"on_each_member's_sign": {"agree": 2, "disagree": 0}, "on_each_pair's_order": {"agree": 1, "disagree": 0}}, "RPBE against r²SCAN": {"on_each_member's_sign": {"agree": 2, "disagree": 0}, "on_each_pair's_order": {"agree": 1, "disagree": 0}, "mean_difference": -0.105, "mean_absolute_difference_as_percent_of_the_mean_size": 20.6, "mean_absolute_difference_in_changes_between_members_as_percent_of_their_mean_size": 13.6}, "PBEsol against r²SCAN": {"on_each_member's_sign": {"agree": 2, "disagree": 0}, "on_each_pair's_order": {"agree": 1, "disagree": 0}, "mean_difference": 0.12, "mean_absolute_difference_as_percent_of_the_mean_size": 23.5, "mean_absolute_difference_in_changes_between_members_as_percent_of_their_mean_size": 33.3}}}, {"quantity": "shift from the substrate's own line, of a surface atom that the species has changed, in eV", "methods_and_checks": ["Plane-wave PAW DFT in VASP 6.6.1, as the difference of total energies with and without a core hole, corrected on a surface for the hole's periodic images. Each functional takes the same structure, which r²SCAN+rVV10 in our DFT code relaxed, mostly from a learned potential's proposal. Each element's binding energies are tied to one measured line, so the functionals' agreement on their size shows little, and it's their changes between members that test them. The runs have a frozen core, and on our test molecules r²SCAN's 2p shifts of Al, Si, P and S were on average 6 to 7% larger than all-electron PySCF's, by up to 0.6 eV, and some metals' were off by as large a share or more. A small shift whose initial- and final-state parts nearly cancel can be off by a larger one. A member with unlike atoms of an element gives the sort that its note names. Unless the quantity names an element, that atom can be of another element from one member to the next, as the one that binds comes first. Outside metals each face has its own zero, its vacuum level, so a change of binding energy between faces includes that of their potentials, and spectra wouldn't show it as it stands. Members can differ in their site and coverage, and their own records have the known errors."], "members": [{"member": "bare Ru(0001)", "note": "3d5/2 of surface Ru bonded to H and 9 Ru, and to C of the species; its sort is unchecked against measurements", "r²SCAN": -0.17, "RPBE": -0.16, "PBEsol": -0.17}, {"member": "Ru(0001), with a quarter layer of O in hcp hollows (2×2)", "note": "3d5/2 of surface Ru bonded to O and 9 Ru, and to Mo of the species; its sort is unchecked against measurements", "r²SCAN": 0.09, "RPBE": 0.08, "PBEsol": 0.07}], "agreement": {"margin": 0.1, "all methods": {"on_each_member's_sign": {"agree": 1, "disagree": 0, "too_close_to_tell": 1}, "on_each_pair's_order": {"agree": 1, "disagree": 0}}, "RPBE against r²SCAN": {"on_each_member's_sign": {"agree": 1, "disagree": 0, "too_close_to_tell": 1}, "on_each_pair's_order": {"agree": 1, "disagree": 0}, "mean_difference": 0.0, "mean_absolute_difference_as_percent_of_the_mean_size": 7.7, "mean_absolute_difference_in_changes_between_members_as_percent_of_their_mean_size": 7.7}, "PBEsol against r²SCAN": {"on_each_member's_sign": {"agree": 1, "disagree": 0, "too_close_to_tell": 1}, "on_each_pair's_order": {"agree": 1, "disagree": 0}, "mean_difference": -0.01, "mean_absolute_difference_as_percent_of_the_mean_size": 7.7, "mean_absolute_difference_in_changes_between_members_as_percent_of_their_mean_size": 7.7}}}]}